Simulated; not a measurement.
{"formula": "Sr2HfO4", "space_group": "I4/mmm", "property": "point defect", "of": {"defect": "O vacancy", "site": ["O", "4e", 0, 0, 0.1643]}, "method": {"name": "r²SCAN supercell at one k-point, searched from several starting structures in PBEsol, corrected for its size, and set against HSE06's band edges", "program": "VASP 6.6.1, with our DFT code for the band edges and the permittivity, and pydefect 0.10.1 for the correction", "known_error": "Seven anion vacancies' levels were 0.6 eV from measured ones on average; formation energies were 0.5 eV off for Schottky and Frenkel pairs, nearly all in halides, and a like calculation of neutral oxygen vacancies was 0.8 eV off."}, "notes": ["The remaining notes are on the crystal's structure and ground state.", "The gap in r²SCAN is typically 20 to 30% too narrow, by our tests."], "caution": "Some of these results are doubtful; see the notes after them.", "values": {"host_band_gap_eV": 5.27, "stable_charges": [2, 1, 0], "further_charges_may_be_stable": true, "transition_levels": [{"charges": "+2/+1", "above_valence_band_eV": 3.27, "below_conduction_band_eV": 2.0}, {"charges": "+1/0", "above_valence_band_eV": 4.07, "below_conduction_band_eV": 1.2}], "formation_energy_with_fermi_level_at_valence_band_top_eV": {"+2": -6.93, "+1": -3.67, "0": 0.4}, "formation_energy_with_fermi_level_in_mid_gap_eV": -1.67, "growth_for_these_energies": {"favours_the_defect": "most", "chemical_potentials_from_elements_at_0_K_eV": {"O": -5.95}, "in_equilibrium_with": ["the phases into which the crystal would decompose, in its place", "elemental Sr", "solid SrO from the Materials Project"]}, "opposite_growth": {"chemical_potentials_from_elements_at_0_K_eV": {"O": -1.1}, "in_equilibrium_with": ["the phases into which the crystal would decompose, in its place", "O₂ gas at 1000 K and 1 bar"], "adds_to_formation_energy_eV": 4.85}, "unpaired_electrons": {"+2": 0, "+1": 1, "0": 0}, "capture_of_a_carrier": {"charge_before": 1, "captures": "hole", "zero_phonon_line_eV": 3.27, "relaxation_energy_eV": 1.01, "mean_phonon_energy_meV": 46, "huang_rhys_factor": 21.8, "classical_barrier_to_nonradiative_capture_eV": 1.26, "emission_peak_if_radiative_eV": 2.26, "emission_width_at_300_K_eV": 0.6}}, "structure": {"cell": {"a": 4.09, "c": 12.745}, "sites": [["Sr", "4e", 0, 0, 0.3526], ["Hf", "2a", 0, 0, 0], ["O", "4c", 0, 0.5, 0], ["O", "4e", 0, 0, 0.1643]], "relaxed_in": "r²SCAN", "starting_structure": "a calculated one from the Materials Project"}, "ground_state": {"method": "r²SCAN", "program": "our DFT code", "energy_above_hull_meV_per_atom": 25, "magnetic_order": "none"}, "notes_on_the_results": {"notes": ["The perfect crystal gains by a distortion that a defect or a carrier set off in another calculation, so it is probably unstable at 0 K, and these numbers are for the undistorted form.", "Charges from +2 to 0 were calculated, in a supercell of 63 atoms whose images lie 10.8 Å apart. There, at one mean-value k-point, away from Γ, VASP relaxed eight defect structures with PBEsol, and then, with r²SCAN, the best at each charge that the defect held. A relaxation stops, often at its first step in the second functional, once it is predicted to gain under 4 meV more in the first or 8 meV in the second, and that gain is counted. One that runs out of steps may have up to 50 meV left. The size correction (after Kumagai and Oba) uses a static permittivity of 16 to 92 by axis. Of two sites it is on the one that is lowest at a charge of +2, by 0.80 eV in PBEsol. Its other charges were started only there, and on another site its levels may differ.", "Aligned by the mean electrostatic potential, HSE06's valence-band top lies 0.69 eV below r²SCAN's, and its conduction-band bottom 0.33 eV above r²SCAN's, whose gap is 4.25 eV with the supercell's settings. These values leave out spin–orbit coupling, which hardly changes the ground state's gap. Unless it is said below, a deep level stays put while those edges move, so its depth changes by that edge's shift.", "At a charge of +2, its nearest Hf (at first 2.09 Å away) moves about 0.05 Å outwards, and its nearest Sr (at first 2.40 Å away) moves about 0.2 Å outwards. At a charge of +1, with one unpaired electron and 39% of the atoms' spin on one Hf and one Sr, its nearest Hf (at first 2.09 Å away) moves by under 0.05 Å on average, and its nearest Sr (at first 2.40 Å away) moves about 0.05 Å outwards. At a charge of 0, its nearest Hf (at first 2.09 Å away) moves about 0.05 Å inwards, and its nearest Sr (at first 2.40 Å away) moves about 0.05 Å outwards.", "These energies put the crystal 25 meV per atom above its competing phases of other formulas, which is within the functional's error, so it is taken as level with them, which narrows the chemical potentials' range or fixes them.", "At a charge of +1 the defect can capture a hole from the valence-band top, which frees 3.27 eV. The atoms then move, by 2.6 amu^½ Å in mass-weighted distance, and give 1.01 eV to phonons, so the emission peaks at 2.26 eV. Of that relaxation, 0.40 eV is the correction for the cell's size, mostly for the ions' polarisation beyond it. The motion and its forces are only those within the cell. By the forces that set off that motion, the phonons' mean energy is 46 meV, and so the Huang–Rhys factor is 22. That makes the band 0.51 eV wide at half its height in the cold, and 0.60 eV at 300 K. The two states' parabolas cross 1.3 eV up, which is the classical barrier to capture without light. Any error in HSE06's gap passes into these energies. Stiff modes rule the phonons' mean energy, so the Huang–Rhys factor is a lower bound. The hole is taken from its band's edge, though by this method it first traps itself in this crystal, by 0.80 eV, which would lower the zero-phonon line by as much. In our tests in GaN, this method's emission peaks were 0.15 to 0.9 eV too low.", "No run was made at a negative charge, since the search stops where PBEsol shows no level of the defect's own for more electrons, so such a state isn't ruled out.", "O₂ is taken as no richer than at 1000 K and 1 bar, and all else is at 0 K. With the Fermi level less than 3.67 eV above the valence-band top its energy is below zero, so it would form until it had pushed the Fermi level back.", "HSE06 often makes so wide a gap too narrow, by a few tenths of an eV or, in the widest, by over 2 eV, so levels may lie further from one edge or both than is given, and one just inside the true gap may be missed. The edges' error also passes into the formation energies of charged states, and of those with a shallow or localised carrier.", "The remaining notes are on the crystal's structure and ground state.", "Another structure of this formula, one from the Materials Project in space group P4_2/ncm, lies 13 meV per atom below the crystal."]}, "run_times": {"this_property": ["Our DFT code, r²SCAN single point (7 atoms, 100 k-points): 8 s on 4 vCPUs (AMD EPYC).", "Our DFT code, HSE06 single point with band energies (7 atoms, 75 k-points, bands at 3 k-points): 24 s on 16 vCPUs (AMD EPYC).", "Our DFT code, r²SCAN single point with band energies (7 atoms, 243 k-points, bands at 4 k-points): 8 s on 4 vCPUs (AMD EPYC).", "Our DFT code, r²SCAN DFPT Γ-point phonons, permittivity and Born charges with their ground state (7 atoms, 100 k-points, further k-points of its own for the field's response): 38 s on 4 vCPUs (AMD EPYC).", "pydefect, finite-size charge corrections, 9 runs: 2 to 5 s each on 4 vCPUs (Intel Xeon), summing to 29 s.", "Its runs, timed or not, include those on the perfect crystal, and any on an element, but not those behind its hull of competing phases."]}}